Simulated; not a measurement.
{"formula": "Fe2(CO3)3", "space_group": "R3", "property": "orbital make-up of the electronic states", "method": {"name": "r²SCAN+U (U = 2.5 eV on Fe), with Löwdin's projections of the states", "program": "our DFT code", "known_error": "In our tests on eleven compounds of Cr to Ni, VASP's U, which acts on other orbitals than our DFT code's, gave the d states 1 to 9 points more of the valence edge, in one made the lowest empty state another band's, and moved the d states' centre up by up to 0.4 eV and the anion's p down by up to 0.6 in the five where those were compared, while another choice of orbitals often changes a share by 10 to 60% of itself."}, "notes": ["Our DFT code projects the states on free atoms' orbitals, made orthogonal by Löwdin's method, and our own script averages over energy, so counts and shares are approximate.", "A shell's centre is the mean energy of the middle 80% of its filled states, over all its element's atoms, and its marks are the means around their 10% and 90% points. Its count includes its share of the bonds, so a formally empty shell has one too.", "What a shell has below the lowest energy that is counted, as in the 2s bands of N, O and F, is left out, so its count can be short.", "Energies are from the valence-band top, and states are counted down to −12 eV. A shell may have gaps between its marks, so its centre is a mean and needn't be a level. Weight in a distant band can pull a mark far out, and the centre too.", "The U lowers the filled states of the shell that it acts on and raises the empty ones, so these figures depend on its size.", "The shares of the highest filled and the lowest empty state are means over any states that are degenerate with them. Those within 0.3 eV can differ, since a flatter band nearby can outweigh that state.", "The rest of the states lies in shells that aren't named, such as most elements' outer s, or in no orbital, as between the atoms. Most metals' empty p shells aren't projected on, so their neighbours' counts and shares take in part of that weight.", "The remaining notes are on the crystal's structure and ground state.", "In our tests on oxides, the gap in r²SCAN with a U missed measured ones by 0.5 eV on average, and was about as often too wide as too narrow.", "r²SCAN+U can choose the wrong magnetic order, or give one to a crystal that really has none."], "values": {"filled_shells": {"Fe 3d": {"electrons_per_atom": 5.7, "centre_eV": -5.88, "lower_mark_eV": -8.1, "upper_mark_eV": -2.0}, "C 2p": {"electrons_per_atom": 1.4, "centre_eV": -6.07, "lower_mark_eV": -7.7, "upper_mark_eV": -4.2}, "O 2p": {"electrons_per_atom": 4.8, "centre_eV": -3.4, "lower_mark_eV": -7.9, "upper_mark_eV": -0.6}}, "shares_within_0.3_eV_of_the_valence_band_top_percent": {"O 2p": 92, "Fe 3d": 7, "the rest": 1}, "shares_within_0.3_eV_of_the_conduction_band_bottom_percent": {"Fe 3d": 88, "O 2p": 9, "C 2p": 1, "the rest": 1}, "shares_of_the_highest_filled_state_percent": {"O 2p": 91, "Fe 3d": 8, "the rest": 1}, "shares_of_the_lowest_empty_state_percent": {"Fe 3d": 88, "O 2p": 9, "C 2p": 2, "the rest": 1}}, "structure": {"cell": {"a": 12.268, "c": 7.663}, "sites": [["Fe", "3a", 0, 0, 0], ["Fe", "9b", 0.0417, 0.4584, 0.8715], ["C", "9b", 0.005, 0.2003, 0.8493], ["C", "9b", 0.1812, 0.1304, 0.3294], ["O", "9b", 0.053, 0.3733, 0.4257], ["O", "9b", 0.0516, 0.8176, 0.3251], ["O", "9b", 0.0888, 0.5184, 0.6264], ["O", "9b", 0.1476, 0.0639, 0.8316], ["O", "9b", 0.1508, 0.0567, 0.1941], ["O", "9b", 0.2106, 0.0949, 0.4694]], "relaxed_in": "r²SCAN+U (U = 2.5 eV on Fe)", "starting_structure": "a calculated one from the Materials Project"}, "ground_state": {"method": "r²SCAN+U", "program": "our DFT code", "energy_above_hull_meV_per_atom": 55, "magnetic_order": "antiferromagnetic"}, "run_times": {"this_property": ["Our DFT code, r²SCAN+U single point with density of states (56 atoms, 3×3×3 k-mesh, 7×7×7 k-mesh for the density of states, spin-polarised): 10 min on 16 vCPUs (AMD EPYC)."]}}